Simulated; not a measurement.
{"formula": "Sr4SeS3", "space_group": "P4/mmm", "property": "orbital make-up of the electronic states", "method": {"name": "r²SCAN+rVV10, with Löwdin's projections of the states", "program": "our DFT code", "known_error": "In our tests on 61 crystals, our DFT code and VASP agreed within 0.05 eV on a centre and 1 point on a share nine times in ten, but another choice of orbitals often changes a share by 10 to 60% of itself, and typically moves a centre by 0.1 eV, or by 0.3 for an early metal's d and 0.7 for a metal's p."}, "notes": ["Our DFT code projects the states on free atoms' orbitals, made orthogonal by Löwdin's method, and our own script averages over energy, so counts and shares are approximate.", "A shell's centre is the mean energy of the middle 80% of its filled states, over all its element's atoms, and its marks are the means around their 10% and 90% points. Its count includes its share of the bonds, so a formally empty shell has one too.", "Energies are from the valence-band top, and states are counted down to −17 eV. A shell may have gaps between its marks, so its centre is a mean and needn't be a level. Weight in a distant band can pull a mark far out, and the centre too.", "The shares of the highest filled and the lowest empty state are means over any states that are degenerate with them. Those within 0.3 eV can differ, since a flatter band nearby can outweigh that state.", "The rest of the states lies in shells that aren't named, such as most elements' outer s, or in no orbital, as between the atoms. Most metals' empty p shells aren't projected on, so their neighbours' counts and shares take in part of that weight.", "The empty d shell of Sr is projected on for the shares, and not for the counts.", "The d shell of Sr is wide enough to take in part of the neighbours' states, so its weight in the filled states can be too high.", "These states are calculated without spin–orbit coupling, which would split Se 4p.", "The remaining notes are on the crystal's structure and ground state.", "The gap in r²SCAN+rVV10 is typically 20 to 30% too narrow, by our tests."], "values": {"filled_shells": {"Se 4p": {"electrons_per_atom": 5.5, "centre_eV": -1.11, "lower_mark_eV": -2.1, "upper_mark_eV": -0.5}, "S 3p": {"electrons_per_atom": 5.5, "centre_eV": -1.19, "lower_mark_eV": -2.0, "upper_mark_eV": -0.6}}, "shares_within_0.3_eV_of_the_valence_band_top_percent": {"Se 4p": 46, "S 3p": 46, "Sr 4d": 6, "the rest": 2}, "shares_within_0.3_eV_of_the_conduction_band_bottom_percent": {"Sr 4d": 95, "S 3p": 2, "Se 4p": 1, "the rest": 3}, "shares_of_the_highest_filled_state_percent": {"Se 4p": 58, "S 3p": 39, "Sr 4d": 1, "the rest": 2}, "shares_of_the_lowest_empty_state_percent": {"Sr 4d": 98, "the rest": 2}}, "structure": {"cell": {"a": 4.297, "c": 12.145}, "sites": [["Sr", "1a", 0, 0, 0], ["Sr", "1b", 0, 0, 0.5], ["Sr", "2h", 0.5, 0.5, 0.2545], ["Se", "1c", 0.5, 0.5, 0], ["S", "1d", 0.5, 0.5, 0.5], ["S", "2g", 0, 0, 0.2519]], "relaxed_in": "r²SCAN+rVV10", "starting_structure": "a calculated one from the Open Quantum Materials Database"}, "ground_state": {"method": "r²SCAN+rVV10", "program": "our DFT code", "energy_above_hull_meV_per_atom": 9, "magnetic_order": "none"}, "run_times": {"this_property": ["Our DFT code, r²SCAN+rVV10 single point with density of states, 2 runs (8 atoms, 108 k-points, 845-point k-mesh for the density of states): 10 s each on 16 vCPUs (AMD EPYC).", "Of these, the runs added for the analysis of the shells (methods run: r²SCAN+rVV10) used 2.7 vCPU-minutes.", "Of these, the runs added for the analysis of the band edges (methods run: r²SCAN+rVV10) used 2.7 vCPU-minutes.", "A calculation may also rest on runs that weren't added for it."]}}